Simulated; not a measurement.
{"material": "amorphous SiO₂/largely crystalline HfO₂ with an oxide layer of 75% Sr and 25% In", "family": "dipole layers between amorphous silica and largely crystalline hafnia", "design": {"dopant": "Sr", "codopant": "In", "share": 25}, "added_cations_1e14_per_cm2": {"In": 1.81, "Sr": 5.44}, "method": "Learned potentials made this structure. NEP89 quenched the two films, and PET-MAD relaxed them, and then, with every mass set to 25 u, melted the middle of the stack at 5000 K, held it at 3200 K for 4.5 ps, cooled it to 1400 K in 9 ps and then to 100 K, and relaxed it. r²SCAN at 500 eV (PAW, Γ point, dipole correction) then relaxed it for up to 12 steps, towards 0.12 eV/Å. Atoms tagged 0 stayed where the potentials put them, and those tagged 2 moved as one body. The undoped stacks' and crystalline oxides' values were calculated beforehand in the DFT code, with the same PAW files. A threshold shift is the vacuum step of a blank, which is the same stack with a layer of HfO₂, less this stack's.", "check_against_measurements": "This method missed its check: for six elements, differences between mean shifts were 0.32 V off, where 0.25 was allowed and predicting no change gives 0.44. That supports a large change's direction, and not its size. The other quantities are unchecked. No measured shift was compared for In. Measured with Sr alone, in other stacks: the most negative of five caps of unknown dose (Kirsch et al., Applied Physics Letters, 2008), whose shifts were 0.25 to 0.6 V in size (Sivasubramani et al., VLSI Symposium 2007).", "limits": "There is no silicon channel, gate metal or fixed charge, and the layer was put at the interface by hand. The potentials have no explicit long-range electrostatics. PET-MAD's energies favour large dipoles more than r²SCAN's do, so it probably exaggerates differences between layers. The slab's free faces can set its gap. The melt's height is fixed by an assumed volume for each oxide, which the added thickness mostly repeats.", "note": "This is one small glass. Its step scatters from glass to glass by 0.6 to 1.2 V, depending on the layer, so only the mean of many is a prediction. A state's shares are as the DFT code divides it among the atoms, and another division would give other shares.", "zero_of_the_shifts": "The blank only adds HfO₂ to HfO₂, which should shift nothing, yet its vacuum step lies 0.26 ± 0.05 V from that of the stack with no layer, for an unknown cause. So the zero of these shifts is unsure by about that much, and those from the blank were mostly more negative than the measured ones.", "threshold_shift_of_all_cells_V": {"mean": -1.067, "standard_error": 0.08, "cells": 127, "mean_from_the_stack_with_no_layer": -0.805}, "r2SCAN": {"vacuum_step_hafnia_less_silica_eV": 0.291, "slab_gap_eV": 3.136, "highest_filled_state_shares": {"O": 0.95, "Si": 0.0, "Hf": 0.04, "Sr": 0.0, "In": 0.0}, "lowest_empty_state_shares": {"O": 0.56, "Si": 0.35, "Hf": 0.01, "Sr": 0.02, "In": 0.06}, "threshold_shift_V": -1.68, "largest_force_left_eV_per_angstrom": 0.096, "dopants": {"In": {"effective_coordination_number": 4.41, "oxygen_bond_angstrom": 2.093, "share_of_its_oxygens_on_Si": 0.56, "share_of_its_oxygens_on_Hf": 0.67}, "Sr": {"effective_coordination_number": 5.18, "oxygen_bond_angstrom": 2.543, "share_of_its_oxygens_on_Si": 0.4, "share_of_its_oxygens_on_Hf": 0.68}}, "Si_O_Si_bridges": 44, "oxygens_on_one_Si": 8, "O_O_bonds": 0}, "structure_from_the_learned_potentials": {"cell_angstrom": [10.5, 10.5, 29.0], "elements": "O O O Si O O Si Si O O O O O O Si O O Si Si O O O Si O O Si Si Si Si O O O Si Si O O O O O O O O O Si O Si O O O O O O Si Si Si O Si O Si O Si O O Si O Si Si O O O O O O O Hf O O O Hf O O O Hf O O O O Hf Hf Hf O Hf Hf Hf O Hf Hf O Hf O Hf Hf O O O Hf Hf O O O O O Hf O O O Hf O O O Hf Hf O Hf O Hf Hf O O O O O O O O O Hf O O O O O O O Sr O O Sr O O O Sr O O Sr O In O Sr Sr In", "tags": "00101011101100111000011000001111010101111000110011001100011111110000110021212221121112122211212111211121221221111212221222212111111222112222121211111111111111111", "positions_angstrom": [[1.993, 1.491, 8.845], [4.124, 2.274, 7.448], [8.86, 0.185, 10.784], [9.264, 4.665, 5.924], [6.721, 0.601, 9.684], [5.684, 2.677, 5.416], [5.362, 10.168, 9.416], [3.613, 3.441, 11.279], [5.553, 2.988, 14.26], [8.797, 4.752, 7.478], [6.278, 6.307, 11.016], [1.294, 5.858, 9.762], [2.145, 7.383, 7.908], [10.11, 0.345, 8.6], [6.401, 4.72, 10.858], [9.442, 0.318, 13.402], [3.508, 3.489, 9.692], [0.971, 0.713, 7.837], [4.201, 2.12, 5.842], [4.209, 0.537, 5.48], [8.827, 8.846, 5.933], [3.174, 9.279, 16.982], [8.408, 0.279, 9.214], [0.707, 1.694, 6.554], [6.186, 9.282, 5.913], [2.077, 8.446, 6.675], [9.853, 7.606, 6.243], [4.667, 9.713, 6.301], [3.437, 0.387, 11.828], [2.048, 9.964, 11.743], [7.705, 4.289, 11.717], [6.607, 4.436, 9.267], [0.854, 7.152, 8.872], [9.207, 3.811, 11.214], [7.365, 2.613, 7.547], [5.141, 3.939, 11.568], [4.688, 10.034, 7.889], [4.83, 7.816, 12.51], [3.783, 6.621, 10.394], [0.733, 8.375, 9.981], [3.047, 2.058, 11.946], [10.065, 7.369, 7.869], [2.804, 2.816, 5.269], [7.881, 3.848, 8.465], [4.229, 0.314, 10.412], [6.742, 1.942, 14.186], [1.689, 9.894, 7.28], [1.978, 3.761, 7.546], [10.241, 4.841, 11.782], [7.729, 8.772, 13.05], [3.549, 8.567, 6.0], [7.71, 10.076, 7.936], [1.13, 8.614, 11.545], [2.369, 6.069, 10.982], [2.926, 2.761, 8.415], [8.186, 3.61, 5.25], [1.425, 3.113, 6.161], [5.561, 8.636, 9.986], [8.699, 1.066, 12.156], [7.236, 1.55, 12.639], [5.093, 7.436, 10.982], [9.617, 2.394, 11.952], [4.245, 0.092, 13.171], [9.192, 9.203, 13.556], [9.304, 6.249, 5.507], [7.235, 2.443, 5.925], [7.643, 9.903, 6.326], [7.726, 0.898, 5.634], [8.943, 3.376, 9.638], [2.69, 4.686, 11.853], [0.268, 4.088, 5.59], [0.856, 7.983, 5.692], [8.304, 4.878, 23.697], [1.567, 7.847, 19.23], [1.759, 3.125, 23.321], [0.212, 6.464, 17.274], [8.301, 1.379, 23.693], [0.288, 10.126, 21.936], [9.674, 8.375, 22.222], [4.381, 1.497, 20.108], [2.712, 6.785, 15.264], [0.286, 3.127, 21.934], [3.036, 6.534, 19.612], [9.654, 8.432, 20.039], [1.662, 1.581, 19.138], [3.011, 10.133, 21.738], [4.484, 7.965, 20.056], [1.76, 10.126, 23.323], [1.76, 6.625, 23.317], [7.011, 6.626, 23.325], [9.53, 8.495, 14.95], [2.524, 3.421, 19.484], [4.426, 8.378, 22.22], [0.436, 1.839, 17.615], [3.054, 8.378, 23.689], [8.565, 10.112, 19.563], [6.503, 7.115, 19.72], [3.162, 6.064, 17.64], [7.007, 3.125, 23.322], [5.687, 7.094, 17.822], [5.489, 2.525, 18.853], [7.313, 7.483, 16.688], [0.611, 1.377, 23.749], [1.501, 5.212, 19.786], [3.054, 4.875, 23.688], [9.674, 1.376, 22.222], [8.5, 3.166, 19.635], [5.863, 8.38, 23.75], [5.536, 3.125, 21.932], [9.035, 2.866, 17.603], [5.629, 7.843, 15.33], [8.035, 2.387, 15.169], [1.703, 5.198, 16.304], [3.013, 6.628, 21.734], [9.481, 4.85, 20.05], [5.538, 6.628, 21.935], [4.421, 1.375, 22.222], [0.613, 4.879, 23.747], [6.958, 8.908, 19.808], [8.262, 10.126, 21.738], [7.009, 10.126, 23.322], [9.672, 4.876, 22.222], [8.304, 8.376, 23.695], [3.993, 7.61, 16.552], [0.613, 8.373, 23.748], [10.371, 6.602, 19.219], [7.585, 0.897, 16.826], [5.816, 1.741, 17.042], [2.716, 3.987, 15.042], [7.471, 9.44, 17.042], [4.152, 4.813, 20.12], [8.261, 6.626, 21.739], [0.288, 6.626, 21.928], [5.862, 4.876, 23.746], [3.81, 3.152, 17.998], [1.225, 1.288, 15.943], [4.425, 4.876, 22.218], [5.86, 1.376, 23.748], [3.007, 3.122, 21.734], [3.053, 1.378, 23.697], [9.61, 0.191, 17.757], [8.258, 3.13, 21.738], [9.513, 1.408, 20.152], [5.54, 10.127, 21.929], [0.942, 2.788, 13.818], [8.154, 6.803, 18.433], [1.845, 7.208, 12.019], [9.427, 6.263, 13.524], [6.773, 3.996, 19.256], [10.292, 8.589, 12.464], [7.769, 5.884, 15.481], [3.02, 10.046, 19.357], [7.292, 1.241, 18.948], [0.006, 4.631, 15.086], [4.472, 5.299, 13.992], [6.518, 0.451, 14.889], [5.799, 9.245, 13.724], [1.242, 3.719, 17.676], [3.795, 1.863, 15.761], [0.713, 8.921, 16.628], [8.735, 4.225, 16.086]]}, "structure_after_r2SCAN": {"cell_angstrom": [10.5, 10.5, 29.0], "elements": "O O O Si O O Si Si O O O O O O Si O O Si Si O O O Si O O Si Si Si Si O O O Si Si O O O O O O O O O Si O Si O O O O O O Si Si Si O Si O Si O Si O O Si O Si Si O O O O O O O Hf O O O Hf O O O Hf O O O O Hf Hf Hf O Hf Hf Hf O Hf Hf O Hf O Hf Hf O O O Hf Hf O O O O O Hf O O O Hf O O O Hf Hf O Hf O Hf Hf O O O O O O O O O Hf O O O O O O O Sr O O Sr O O O Sr O O Sr O In O Sr Sr In", "tags": "00101011101100111000011000001111010101111000110011001100011111110000110021212221121112122211212111211121221221111212221222212111111222112222121211111111111111111", "positions_angstrom": [[1.993, 1.491, 8.845], [4.124, 2.274, 7.448], [8.926, 0.17, 10.758], [9.264, 4.665, 5.924], [6.754, 0.574, 9.695], [5.684, 2.677, 5.416], [5.411, 10.134, 9.393], [3.639, 3.443, 11.238], [5.585, 2.968, 14.068], [8.797, 4.752, 7.478], [6.245, 6.304, 11.099], [1.328, 5.855, 9.725], [2.145, 7.383, 7.908], [10.11, 0.345, 8.6], [6.426, 4.733, 10.856], [9.478, 0.316, 13.375], [3.541, 3.511, 9.651], [0.971, 0.713, 7.837], [4.201, 2.12, 5.842], [4.209, 0.537, 5.48], [8.827, 8.846, 5.933], [3.367, 9.292, 16.639], [8.432, 0.263, 9.214], [0.707, 1.694, 6.554], [6.186, 9.282, 5.913], [2.077, 8.446, 6.675], [9.853, 7.606, 6.243], [4.667, 9.713, 6.301], [3.445, 0.383, 11.8], [2.051, 9.973, 11.708], [7.74, 4.292, 11.686], [6.639, 4.503, 9.254], [0.854, 7.152, 8.872], [9.227, 3.784, 11.161], [7.365, 2.613, 7.547], [5.177, 3.903, 11.505], [4.688, 10.034, 7.889], [4.771, 8.07, 12.306], [3.809, 6.635, 10.31], [0.7, 8.362, 9.993], [3.053, 2.05, 11.842], [10.065, 7.369, 7.869], [2.804, 2.816, 5.269], [7.881, 3.848, 8.465], [4.276, 0.222, 10.416], [6.806, 1.97, 14.042], [1.689, 9.894, 7.28], [1.978, 3.761, 7.546], [10.273, 4.849, 11.608], [7.746, 8.88, 12.801], [3.549, 8.567, 6.0], [7.71, 10.076, 7.936], [1.156, 8.611, 11.546], [2.414, 6.074, 10.933], [2.926, 2.761, 8.415], [8.186, 3.61, 5.25], [1.425, 3.113, 6.161], [5.667, 8.568, 9.813], [8.739, 1.049, 12.116], [7.247, 1.505, 12.5], [5.11, 7.473, 10.886], [9.642, 2.389, 11.922], [4.208, 0.172, 13.181], [9.14, 9.213, 13.497], [9.304, 6.249, 5.507], [7.235, 2.443, 5.925], [7.643, 9.903, 6.326], [7.726, 0.898, 5.634], [8.921, 3.303, 9.606], [2.742, 4.701, 11.794], [0.268, 4.088, 5.59], [0.856, 7.983, 5.692], [8.477, 4.895, 23.343], [1.736, 7.875, 18.849], [1.933, 3.142, 22.967], [0.389, 6.484, 16.954], [8.475, 1.396, 23.339], [0.462, 10.143, 21.582], [9.848, 8.392, 21.868], [4.542, 1.585, 19.76], [2.9, 6.724, 14.991], [0.46, 3.144, 21.58], [3.17, 6.553, 19.284], [9.819, 8.486, 19.682], [1.848, 1.535, 18.887], [3.184, 10.15, 21.384], [4.634, 7.948, 19.693], [1.934, 10.143, 22.97], [1.934, 6.642, 22.963], [7.184, 6.643, 22.971], [9.263, 8.51, 14.942], [2.624, 3.41, 19.218], [4.6, 8.395, 21.866], [0.528, 1.782, 17.465], [3.228, 8.395, 23.336], [8.586, 10.067, 19.219], [6.653, 6.986, 19.38], [3.36, 6.035, 17.336], [7.18, 3.142, 22.968], [5.892, 7.097, 17.478], [5.589, 2.809, 18.62], [7.54, 7.636, 16.385], [0.785, 1.394, 23.396], [1.662, 5.228, 19.494], [3.228, 4.892, 23.334], [9.848, 1.393, 21.868], [8.629, 3.193, 19.338], [6.037, 8.397, 23.396], [5.71, 3.142, 21.578], [9.118, 2.815, 17.302], [5.822, 7.913, 15.066], [8.134, 2.457, 14.906], [1.853, 5.156, 16.091], [3.186, 6.645, 21.38], [9.655, 4.865, 19.698], [5.712, 6.645, 21.581], [4.595, 1.392, 21.868], [0.787, 4.896, 23.393], [7.115, 8.761, 19.645], [8.436, 10.144, 21.385], [7.183, 10.143, 22.968], [9.846, 4.894, 21.868], [8.478, 8.393, 23.341], [4.178, 7.604, 16.259], [0.787, 8.39, 23.394], [10.502, 6.641, 18.902], [7.689, 1.04, 16.67], [6.017, 2.084, 16.799], [2.807, 3.887, 14.843], [7.489, 9.584, 17.096], [4.359, 4.787, 19.747], [8.434, 6.643, 21.385], [0.462, 6.643, 21.574], [6.036, 4.893, 23.393], [3.864, 3.201, 17.691], [1.334, 1.182, 15.8], [4.599, 4.893, 21.864], [6.034, 1.393, 23.394], [3.181, 3.139, 21.381], [3.226, 1.395, 23.344], [9.69, 0.178, 17.442], [8.432, 3.147, 21.384], [9.692, 1.43, 19.761], [5.714, 10.144, 21.575], [0.983, 2.648, 13.783], [8.372, 6.865, 18.077], [1.876, 7.201, 11.971], [9.578, 6.234, 13.405], [6.983, 4.241, 18.95], [10.382, 8.582, 12.565], [7.878, 5.922, 15.237], [3.327, 10.076, 19.015], [7.362, 1.39, 18.773], [0.123, 4.607, 14.884], [4.62, 5.182, 13.928], [6.582, 0.495, 14.784], [5.838, 9.357, 13.555], [1.272, 3.693, 17.456], [3.916, 1.766, 15.604], [0.884, 8.968, 16.413], [8.834, 4.283, 15.899]]}, "run_times": ["melt and quench of 2 cells with the learned potential PET-MAD, 64 runs (161 atoms): 3,834 to 8,552 s each on 4 vCPUs (AMD EPYC).", "r²SCAN relaxation, 128 runs (161 atoms): 103 to 1,333 s each on 16 vCPUs (AMD EPYC, Intel Xeon).", "HSE06 single point, 4 runs (161 atoms): 414 to 574 s each on 16 vCPUs (AMD EPYC)."]}